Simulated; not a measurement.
{"formula": "Ba3Pd8In", "space_group": "R3m", "property": "orbital make-up of the electronic states", "method": {"name": "r²SCAN, with Löwdin's projections of the states", "program": "our DFT code", "known_error": "In our tests on 61 crystals, our DFT code and VASP agreed within 0.05 eV on a centre and 1 point on a share nine times in ten, but another choice of orbitals often changes a share by 10 to 60% of itself, and typically moves a centre by 0.1 eV, or by 0.3 for an early metal's d and 0.7 for a metal's p."}, "notes": ["Our DFT code projects the states on free atoms' orbitals, made orthogonal by Löwdin's method, and our own script averages over energy, so counts and shares are approximate.", "A shell's centre is the mean energy of the middle 80% of its filled states, over all its element's atoms, and its marks are the means around their 10% and 90% points. Its count includes its share of the bonds, so a formally empty shell has one too.", "Energies are from the Fermi level, and states are counted down to −12 eV, or −17 for Ba 5p, In 5s and In 5p. A shell may have gaps between its marks, so its centre is a mean and needn't be a level. Weight in a distant band can pull a mark far out, and the centre too.", "Densities of states are of both spins, and are converged to about 5%, except beside narrow peaks and in dips. Those at the Fermi level are averaged over about 0.1 eV, so beside a steep edge they take in its tail.", "The rest of the states lies in shells that aren't named, such as most elements' outer s, or in no orbital, as between the atoms. Most metals' empty p shells aren't projected on, so their neighbours' counts and shares take in part of that weight.", "The empty d shell of Ba is projected on for the shares, and not for the counts.", "The d shell of Ba is wide enough to take in part of the neighbours' states, so its weight at the Fermi level can be too high.", "These states are calculated without spin–orbit coupling, which would split Ba 5p and In 5p."], "structure": {"cell": {"a": 5.593, "c": 27.424}, "sites": [["Ba", "3a", 0, 0, 0], ["Ba", "3a", 0, 0, 0.1264], ["Ba", "3a", 0, 0, 0.5055], ["Pd", "3a", 0, 0, 0.3139], ["Pd", "3a", 0, 0, 0.8147], ["Pd", "9b", 0.1661, 0.8339, 0.9004], ["Pd", "9b", 0.1688, 0.8312, 0.3951], ["In", "3a", 0, 0, 0.6292]], "relaxed_in": "r²SCAN", "starting_structure": "a calculated one from the Alexandria database"}, "values": {"filled_shells": {"Ba 5p": {"electrons_per_atom": 5.9, "centre_eV": -13.28, "lower_mark_eV": -14.1, "upper_mark_eV": -11.7}, "Pd 4d": {"electrons_per_atom": 9.5, "centre_eV": -2.34, "lower_mark_eV": -3.7, "upper_mark_eV": -1.0}, "In 5s": {"electrons_per_atom": 1.6, "centre_eV": -4.63, "lower_mark_eV": -6.3, "upper_mark_eV": -0.6}, "In 5p": {"electrons_per_atom": 1.7, "centre_eV": -2.92, "lower_mark_eV": -6.9, "upper_mark_eV": -1.0}}, "states_at_the_fermi_level_per_eV_per_atom": 0.4, "mean_states_per_eV_per_atom_in_ranges_from_the_fermi_level": {"−1.5 to 0 eV": 1.25, "−0.3 to 0 eV": 0.53, "0 to 0.3 eV": 0.19, "0 to 1.5 eV": 0.35}, "shares_at_the_fermi_level_percent": {"Pd 4d": 79, "Ba 5d": 7, "In 5p": 2, "In 5s": 1, "the rest": 11}, "states_at_the_fermi_level_per_eV_per_atom_of_its_element": {"Ba 5d": 0.12, "Pd 4d": 0.48, "In 5s": 0.057, "In 5p": 0.083}}, "ground_state": {"method": "r²SCAN", "program": "our DFT code", "energy_above_hull_meV_per_atom": 72, "magnetic_order": "none"}, "notes_on_the_results": {"notes": ["Within 1.5 eV of the Fermi level the density of states, per eV and atom and averaged over about 0.1 eV, is highest (3.69) at −1.45 eV. It stays above half of that from −1.78 to −1.27 eV, which reaches beyond those 1.5 eV. Within 1.5 eV of the Fermi level it is lowest (0.071) at +0.30 eV."]}, "run_times": {"this_property": ["Our DFT code, r²SCAN single point with density of states, 2 runs (12 atoms, 8×8×8 k-mesh, 14×14×14 k-mesh for the density of states): 80 s to 2.4 min each on 16 vCPUs.", "Of these, the runs added for the analysis of the shells (methods run: r²SCAN) used 21 vCPU-minutes.", "Of these, the runs added for the analysis of the Fermi level (methods run: r²SCAN) used 38 vCPU-minutes.", "A calculation may also rest on runs that weren't added for it."]}}